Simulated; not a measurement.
{"formula": "CsLiMo3O10", "space_group": "Pnma", "property": "electric field gradients and quadrupole couplings", "method": {"name": "r²SCAN", "program": "dft", "known_error": "In our tests on 74 crystals, 83 quadrupole couplings of various elements lay typically 10% from the measured ones, and within 25% four times in five, though small ones can be far off."}, "notes": ["The gradients are for atoms at rest. Vzz is the tensor's principal value of largest size. A coupling is the size of eQVzz/h, for the isotope's tabulated quadrupole moment Q (Stone, IAEA, INDC(NDS)-0833, 2021). A site's number counts its element's sites in the structure's order.", "The remaining notes are on the crystal's structure and ground state.", "In a wide-gap oxide of Ti, V, Nb, Ta, Mo or W, the gap in r²SCAN is typically 0 to 15% below the measured edge of absorption, by our tests."], "caution": "Some of these results are doubtful; see the notes after them.", "values": {"sites": {"Cs": {"Vzz_1e21_V_per_m2": -4.57, "asymmetry": 0.57, "isotope": "133Cs", "quadrupole_coupling_size_MHz": 0.379, "highest_NQR_line_MHz": 0.078}, "Li": {"Vzz_1e21_V_per_m2": -0.15, "asymmetry": 0.35, "Vzz_axis": "at 16° to its shortest bond (to O)", "isotope": "7Li", "quadrupole_coupling_size_MHz": 0.145, "highest_NQR_line_MHz": 0.074}, "Mo1": {"Vzz_1e21_V_per_m2": 5.68, "asymmetry": 0.44, "isotope": "95Mo", "quadrupole_coupling_size_MHz": 3.02, "highest_NQR_line_MHz": 0.876}, "Mo2": {"Vzz_1e21_V_per_m2": -5.66, "asymmetry": 0.52, "isotope": "95Mo", "quadrupole_coupling_size_MHz": 3.01, "highest_NQR_line_MHz": 0.862}, "O1": {"Vzz_1e21_V_per_m2": 5.17, "asymmetry": 0.28, "isotope": "17O", "quadrupole_coupling_size_MHz": 3.2, "highest_NQR_line_MHz": 0.946}, "O2": {"Vzz_1e21_V_per_m2": 2.24, "asymmetry": 0.18, "isotope": "17O", "quadrupole_coupling_size_MHz": 1.39, "highest_NQR_line_MHz": 0.414}, "O3": {"Vzz_1e21_V_per_m2": 2.94, "asymmetry": 0.2, "isotope": "17O", "quadrupole_coupling_size_MHz": 1.82, "highest_NQR_line_MHz": 0.541}, "O4": {"Vzz_1e21_V_per_m2": 5.97, "asymmetry": 0.28, "isotope": "17O", "quadrupole_coupling_size_MHz": 3.7, "highest_NQR_line_MHz": 1.09}, "O5": {"Vzz_1e21_V_per_m2": 4.54, "asymmetry": 0.28, "isotope": "17O", "quadrupole_coupling_size_MHz": 2.81, "highest_NQR_line_MHz": 0.831}, "O6": {"Vzz_1e21_V_per_m2": -3.7, "asymmetry": 0.88, "isotope": "17O", "quadrupole_coupling_size_MHz": 2.29, "highest_NQR_line_MHz": 0.618}, "O7": {"Vzz_1e21_V_per_m2": 4.23, "asymmetry": 0.37, "isotope": "17O", "quadrupole_coupling_size_MHz": 2.62, "highest_NQR_line_MHz": 0.765}}}, "structure": {"cell": {"a": 8.76, "b": 7.558, "c": 14.004}, "sites": [["Cs", "4c", 0.0937, 0.25, 0.1022], ["Li", "4c", 0.0593, 0.25, 0.8456], ["Mo", "4c", 0.1722, 0.25, 0.5983], ["Mo", "8d", 0.1339, 0.5001, 0.4023], ["O", "4c", 0.137, 0.25, 0.4353], ["O", "4c", 0.1465, 0.25, 0.7195], ["O", "4c", 0.3688, 0.25, 0.5823], ["O", "4c", 0.4177, 0.25, 0.9173], ["O", "8d", 0.0952, 0.0281, 0.2844], ["O", "8d", 0.1144, 0.0145, 0.5632], ["O", "8d", 0.173, 0.0471, 0.9068]], "relaxed_in": "r²SCAN", "starting_structure": "a measured one from the Crystallography Open Database"}, "ground_state": {"method": "r²SCAN", "program": "dft", "energy_above_hull_meV_per_atom": 1, "magnetic_order": "none"}, "notes_on_the_results": {"notes": ["Where the asymmetry is near 1, Vzz's sign and axis say little."]}, "run_times": {"this_property": ["r²SCAN single point with electric field gradients (60 atoms, 48 k-points): 35 s on 16 vCPUs (AMD EPYC)."]}}